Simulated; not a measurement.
{"formula": "Ca6InGa", "space_group": "I4/mmm", "property": "optical response and colour of a metal", "method": {"name": "r²SCAN", "program": "dft", "known_error": "In our tests on 21 metals, its reflectance near 633 nm missed the measured one by 4 percentage points in the median, but by 19 to 28 in copper, TiN and AuAl₂, and in an earlier test by 38 in VN."}, "notes": ["The spectrum is that of independent particles, without local fields or spin–orbit coupling. The free electrons' damping isn't calculated, but taken as 0.1 eV. The transitions between bands are smeared by 0.1 eV, and their lifetimes, which would smooth peaks and dips, are left out.", "A reflectance is a flat surface's at normal incidence, and the colour is that of its mirror reflection in daylight. They and ε are means over polarisations. The film is free-standing and has that mean ε, and the sunlight is AM1.5G. The sphere is far smaller than the wavelength, and a value for a range is a mean over photon energy.", "The lowest plasmon is taken as the first energy at which ε₁ rises through zero with an ε₂ under 2, or under 5 if that zero is sharp. The strongest peak of energy loss can lie far higher. Over 8 eV ε₁ often grazes zero, so the plasmon can be many eV wide, and another zero could have counted. Its energy hasn't been tested against measurement."], "structure": {"cell": {"a": 5.381, "c": 19.118}, "sites": [["Ca", "4e", 0, 0, 0.2495], ["Ca", "8g", 0, 0.5, 0.0947], ["In", "2a", 0, 0, 0], ["Ga", "2b", 0, 0, 0.5]], "relaxed_in": "r²SCAN", "starting_structure": "a calculated one from the Alexandria database"}, "values": {"unscreened_plasma_energy_of_free_electrons_eV": 4.16, "least_unscreened_plasma_energy_over_polarisations_eV": 3.94, "polarisation_of_plasmon_and_onset": "along c", "lowest_plasmon_eV": 9.95, "interband_onset_eV": null, "reflectance_percent": {"450 nm": 46, "550 nm": 67, "633 nm": 74, "650 nm": 75}, "permittivity_at_633_nm": {"ε1": -9.0, "ε2": 5.2}, "interband_ε2": {"0.5 eV": 77, "0.75 eV": 47, "1 eV": 25, "1.25 eV": 17, "1.5 eV": 9.7, "2 eV": 4.7, "3 eV": 4.1, "5 eV": 3.2}, "plasmonic_quality_−ε1/ε2_at_633_nm": 1.7, "colour_CIELAB": {"L*": 85, "a*": 1, "b*": 20, "C*": 20}, "sunlight_absorbed_by_an_opaque_piece_percent": 29, "daylight_through_a_10_nm_film_percent": 61, "width_of_hyperbolic_range_eV": 0.0, "absorption_of_a_small_sphere_in_water_um2_per_um3": {"400 to 700 nm": 52, "700 to 1350 nm": 4.9}, "mean_interband_ε2_from_800_to_2500_nm": 32}, "ground_state": {"method": "r²SCAN", "program": "dft", "energy_above_hull_meV_per_atom": 84, "magnetic_order": "none"}, "notes_on_the_results": {"notes": ["The free electrons' plasma energy is 4.16 eV (3.9 across c and 4.6 along c). The plasmon is given for light polarised along c, where the crystal conducts best. That polarisation's ε₁ first rises through zero at 4.43 eV, but with an ε₂ of 2.4 that is too damped to count as a plasmon. With such a loss a zero counts only if its width is under a fifth of its energy, and this one's width is 1.65 eV. The lowest zero that is sharp, or has little loss, is the plasmon at 9.95 eV.", "Up to 8 eV, the mean ε₂ of the transitions between bands has local peaks of 4.5 at 3.2 eV and 3.6 at 5.3 eV. For light polarised along c, the ε₂ of the transitions between bands is already over 1 at 0.3 eV, the lowest energy that is looked at, so no onset is given. A clear window, in which it stays under 1 just above the plasmon, is looked for only where the plasmon lies under 5 eV.", "At 633 nm, depending on the polarisation, it reflects 76% across c and 70% along c, a contrast of 6 points.", "Between 0.5 and 5 eV, a small sphere of it in water absorbs with its most prominent peak at 2.67 eV, where its cross-section for each volume is 77 μm² per μm³ and ε is −3.2 + 3.0i for the polarisation that absorbs most. The sphere's plasmon needs ε₁ near −3.5 and a small ε₂.", "From 4.43 eV to 5.24 eV, ε₁ is negative for one polarisation and positive for another. But to count as hyperbolic it has to be larger in size than ε₂ in both, and no such range is 0.05 eV wide. Within that stretch it comes nearest at 4.95 eV, where ε is −0.94 + 3.1i across c and 1.1 + 3.6i along c."]}, "run_times": {"this_property": ["r²SCAN single point with independent-particle optics (8 atoms, 243 k-points, 149 bands, k·p interpolation between the k-points): 51 s on 4 vCPUs (AMD EPYC)."]}}